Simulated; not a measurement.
{"material": "amorphous Si₀.₆Al₀.₄O₀.₇₂N₀.₇₂ on GaN", "family": "amorphous insulators on GaN and silicon carbide", "design": {"channel": "GaN", "host": "Si", "guest": "Al", "share": 0.4, "nitrogen": 0.5}, "what": "one periodic stack of amorphous Si₀.₆Al₀.₄O₀.₇₂N₀.₇₂ and GaN(0001), with two interfaces", "formula": "Al22Ga120H18N164O44Si34", "method": "Quenched from the melt with the learned potential PET-MAD, and partly relaxed in r²SCAN with the channel's inner planes held. The barriers use this stack's line-up, HSE06 edges for the channel, and dielectric-dependent PBE0 edges for the vibrating glass. The channel is two mirrored halves, whose backs are capped with hydrogen and face each other across a gap.", "check_against_measurements": {"summary": "Barriers for holes were compared with 18 photoemission values from three groups, mostly of simple oxides on GaN. A change of insulator within one group's values was 0.63 eV off, against 1.03 eV for predicting no change, but among the metal oxides alone it was hardly better than predicting no change. Barriers for electrons failed the same check (1.6 eV off, no better than no change), and oxynitrides, the interface's own dipole and the other properties are unchecked.", "properties": {"barrier for holes": {"bar": "missed, with an error in a change of 0.63 eV, where 0.5 was allowed and predicting no change gives 1.03", "least_change_taken_as_resolved": "0.65 eV"}}, "failed": {"barrier for electrons": "an error in a change of 1.63 eV, against a bar of 0.50 and 1.60 for predicting no change"}}, "known_limit": "Against 12 measured cases on GaN and SiC, ten of this method's conduction edges were within about 0.8 eV, as often high as low. MgO's was about 3 eV too low, and that of an oxide of Al and Ti 1.5 eV too high. So a change in the barrier for electrons between insulators was no better than predicting none.", "caveats": ["By our own rule, a cell is partly crystallised if its cations' strongest Bragg peak is over half a perfect crystal's. Glassy ones have 0.15 to 0.4 of it, and some lie between.", "The hybrid's gaps of these glasses can miss those of real films by about 2 eV either way. Silica's is 9.9 eV against a measured 8.9 (Afanas'ev and Stesmans, 2000), and MgO's barriers on GaN are 2.3 eV for holes and 0.1 for electrons, against a measured 1.2 and 2.8 (Supardan and colleagues, 2019)."], "against_photoemission": "This very pair wasn't compared. In the check's SiO₂ on GaN, the barrier for holes is within 0.1 eV of the median of 2 series of measurements (whose values span 1.2 eV). In the check's Si₃N₄ on GaN, the barrier for holes is 0.53 eV above one group's measured value. Nitrogen moves the valence edge, and this design may miss by another amount.", "quench_ps": 13.8, "partly_crystallised": false, "strongest_bragg_peak_of_the_cations": 0.229, "barriers_ev": {"electrons": 3.062, "holes": -0.38}, "r2scan_gap_at_one_k_point_ev": 0.218, "largest_force_left_ev_angstrom": 0.132, "structure_from_learned_potential": {"lattice_angstrom": [[9.567, 5.524, 0.0], [-9.567, 5.524, 0.0], [0.0, 0.0, 47.912]], "sites_fractional": [["Ga", 0.0059, 0.5065, 0.5827], ["Ga", 0.1781, 0.8652, 0.591], ["Ga", 0.9869, 0.9919, 0.5874], ["Ga", 0.1702, 0.3357, 0.5861], ["Ga", 0.3373, 0.6828, 0.5884], ["Ga", 0.3363, 0.1808, 0.5852], ["Ga", 0.5174, 0.5269, 0.5863], ["Ga", 0.6627, 0.8247, 0.5855], ["Ga", 0.5082, 0.0118, 0.582], ["Ga", 0.6695, 0.3419, 0.5845], ["Ga", 0.8425, 0.6643, 0.582], ["Ga", 0.8364, 0.1738, 0.5818], ["N", 0.1717, 0.6839, 0.5757], ["N", 0.3422, 0.0153, 0.5716], ["N", 0.1562, 0.1629, 0.5729], ["N", 0.3387, 0.5115, 0.5756], ["N", 0.5032, 0.8393, 0.5724], ["N", 0.5052, 0.3502, 0.573], ["N", 0.6809, 0.6741, 0.5687], ["N", 0.8273, 0.9998, 0.5733], ["N", 0.672, 0.1762, 0.5703], ["N", 0.8391, 0.499, 0.5695], ["N", 0.0076, 0.8404, 0.5731], ["N", 0.0063, 0.3393, 0.5708], ["Ga", 0.1686, 0.6709, 0.5326], ["Ga", 0.3331, 0.0013, 0.5312], ["Ga", 0.1644, 0.1655, 0.5318], ["Ga", 0.3344, 0.5018, 0.5324], ["Ga", 0.5006, 0.8334, 0.5313], ["Ga", 0.5008, 0.3358, 0.5317], ["Ga", 0.6678, 0.6668, 0.5296], ["Ga", 0.8328, 0.9988, 0.5315], ["Ga", 0.6671, 0.1682, 0.53], ["Ga", 0.8335, 0.4994, 0.5298], ["Ga", 0.0022, 0.8351, 0.5318], ["Ga", 0.0013, 0.3345, 0.5304], ["N", 0.0, 0.5, 0.518], ["N", 0.1667, 0.8333, 0.518], ["N", 0.0, 0.0, 0.518], ["N", 0.1667, 0.3333, 0.518], ["N", 0.3333, 0.6667, 0.518], ["N", 0.3333, 0.1667, 0.518], ["N", 0.5, 0.5, 0.518], ["N", 0.6667, 0.8333, 0.518], ["N", 0.5, 0.0, 0.518], ["N", 0.6667, 0.3333, 0.518], ["N", 0.8333, 0.6667, 0.518], ["N", 0.8333, 0.1667, 0.518], ["Ga", 0.0, 0.5, 0.4772], ["Ga", 0.1667, 0.8333, 0.4772], ["Ga", 0.0, 0.0, 0.4772], ["Ga", 0.1667, 0.3333, 0.4772], ["Ga", 0.3333, 0.6667, 0.4772], ["Ga", 0.3333, 0.1667, 0.4772], ["Ga", 0.5, 0.5, 0.4772], ["Ga", 0.6667, 0.8333, 0.4772], ["Ga", 0.5, 0.0, 0.4772], ["Ga", 0.6667, 0.3333, 0.4772], ["Ga", 0.8333, 0.6667, 0.4772], ["Ga", 0.8333, 0.1667, 0.4772], ["N", 0.1667, 0.6667, 0.4638], ["N", 0.3333, 1.0, 0.4638], ["N", 0.1667, 0.1667, 0.4638], ["N", 0.3333, 0.5, 0.4638], ["N", 0.5, 0.8333, 0.4638], ["N", 0.5, 0.3333, 0.4638], ["N", 0.6667, 0.6667, 0.4638], ["N", 0.8333, 1.0, 0.4638], ["N", 0.6667, 0.1667, 0.4638], ["N", 0.8333, 0.5, 0.4638], ["N", 0.0, 0.8333, 0.4638], ["N", 1.0, 0.3333, 0.4638], ["Ga", 0.1667, 0.6667, 0.423], ["Ga", 0.3333, 1.0, 0.423], ["Ga", 0.1667, 0.1667, 0.423], ["Ga", 0.3333, 0.5, 0.423], ["Ga", 0.5, 0.8333, 0.423], ["Ga", 0.5, 0.3333, 0.423], ["Ga", 0.6667, 0.6667, 0.423], ["Ga", 0.8333, 1.0, 0.423], ["Ga", 0.6667, 0.1667, 0.423], ["Ga", 0.8333, 0.5, 0.423], ["Ga", 0.0, 0.8333, 0.423], ["Ga", 1.0, 0.3333, 0.423], ["N", 0.0, 0.5, 0.4096], ["N", 0.1667, 0.8333, 0.4096], ["N", 0.0, 0.0, 0.4096], ["N", 0.1667, 0.3333, 0.4096], ["N", 0.3333, 0.6667, 0.4096], ["N", 0.3333, 0.1667, 0.4096], ["N", 0.5, 0.5, 0.4096], ["N", 0.6667, 0.8333, 0.4096], ["N", 0.5, 0.0, 0.4096], ["N", 0.6667, 0.3333, 0.4096], ["N", 0.8333, 0.6667, 0.4096], ["N", 0.8333, 0.1667, 0.4096], ["Ga", 0.0, 0.5, 0.3688], ["Ga", 0.1667, 0.8333, 0.3688], ["Ga", 0.0, 0.0, 0.3688], ["Ga", 0.1667, 0.3333, 0.3688], ["Ga", 0.3333, 0.6667, 0.3688], ["Ga", 0.3333, 0.1667, 0.3688], ["Ga", 0.5, 0.5, 0.3688], ["Ga", 0.6667, 0.8333, 0.3688], ["Ga", 0.5, 0.0, 0.3688], ["Ga", 0.6667, 0.3333, 0.3688], ["Ga", 0.8333, 0.6667, 0.3688], ["Ga", 0.8333, 0.1667, 0.3688], ["N", 0.1667, 0.6667, 0.3554], ["N", 0.3333, 1.0, 0.3554], ["N", 0.1667, 0.1667, 0.3554], ["N", 0.3333, 0.5, 0.3554], ["N", 0.5, 0.8333, 0.3554], ["N", 0.5, 0.3333, 0.3554], ["N", 0.6667, 0.6667, 0.3554], ["N", 0.8333, 1.0, 0.3554], ["N", 0.6667, 0.1667, 0.3554], ["N", 0.8333, 0.5, 0.3554], ["N", 0.0, 0.8333, 0.3554], ["N", 1.0, 0.3333, 0.3554], ["H", 0.3333, 1.0, 0.3341], ["H", 0.1667, 0.1667, 0.3341], ["H", 0.3333, 0.5, 0.3341], ["H", 0.5, 0.8333, 0.3341], ["H", 0.6667, 0.6667, 0.3341], ["H", 0.6667, 0.1667, 0.3341], ["H", 0.8333, 0.5, 0.3341], ["H", 0.0, 0.8333, 0.3341], ["H", 1.0, 0.3333, 0.3341], ["Ga", 0.9993, 0.4999, 0.0018], ["Ga", 0.1642, 0.8295, 0.0019], ["Ga", 0.0011, 0.9979, 0.9991], ["Ga", 0.1577, 0.3238, 0.9984], ["Ga", 0.3289, 0.6644, 0.9971], ["Ga", 0.3334, 0.161, 0.0009], ["Ga", 0.4803, 0.4767, 0.9966], ["Ga", 0.6564, 0.8157, 0.0004], ["Ga", 0.5028, 0.9977, 0.0017], ["Ga", 0.6649, 0.3276, 0.0021], ["Ga", 0.8189, 0.6561, 0.0019], ["Ga", 0.8299, 0.1599, 0.9993], ["N", 0.1668, 0.6654, 0.0142], ["N", 0.3305, 0.9947, 0.014], ["N", 0.1664, 0.1618, 0.0134], ["N", 0.3255, 0.4943, 0.0111], ["N", 0.4975, 0.8258, 0.0129], ["N", 0.496, 0.3262, 0.014], ["N", 0.6513, 0.6502, 0.0132], ["N", 0.8273, 0.9879, 0.0111], ["N", 0.6678, 0.1621, 0.0155], ["N", 0.8317, 0.499, 0.0145], ["N", 0.9913, 0.8253, 0.0122], ["N", 0.9942, 0.3288, 0.0136], ["Ga", 0.1676, 0.6665, 0.0546], ["Ga", 0.3337, 0.0002, 0.0547], ["Ga", 0.167, 0.1668, 0.0541], ["Ga", 0.3325, 0.4994, 0.0528], ["Ga", 0.4992, 0.8318, 0.054], ["Ga", 0.4996, 0.3333, 0.0544], ["Ga", 0.6639, 0.664, 0.0543], ["Ga", 0.8325, 0.9989, 0.0536], ["Ga", 0.6675, 0.1663, 0.055], ["Ga", 0.8335, 0.4997, 0.0549], ["Ga", 0.999, 0.8327, 0.0541], ["Ga", 0.9994, 0.3324, 0.0541], ["N", 0.0, 0.5, 0.0676], ["N", 0.1667, 0.8333, 0.0676], ["N", 0.0, 0.0, 0.0676], ["N", 0.1667, 0.3333, 0.0676], ["N", 0.3333, 0.6667, 0.0676], ["N", 0.3333, 0.1667, 0.0676], ["N", 0.5, 0.5, 0.0676], ["N", 0.6667, 0.8333, 0.0676], ["N", 0.5, 0.0, 0.0676], ["N", 0.6667, 0.3333, 0.0676], ["N", 0.8333, 0.6667, 0.0676], ["N", 0.8333, 0.1667, 0.0676], ["Ga", 0.0, 0.5, 0.1084], ["Ga", 0.1667, 0.8333, 0.1084], ["Ga", 0.0, 0.0, 0.1084], ["Ga", 0.1667, 0.3333, 0.1084], ["Ga", 0.3333, 0.6667, 0.1084], ["Ga", 0.3333, 0.1667, 0.1084], ["Ga", 0.5, 0.5, 0.1084], ["Ga", 0.6667, 0.8333, 0.1084], ["Ga", 0.5, 0.0, 0.1084], ["Ga", 0.6667, 0.3333, 0.1084], ["Ga", 0.8333, 0.6667, 0.1084], ["Ga", 0.8333, 0.1667, 0.1084], ["N", 0.1667, 0.6667, 0.1218], ["N", 0.3333, 1.0, 0.1218], ["N", 0.1667, 0.1667, 0.1218], ["N", 0.3333, 0.5, 0.1218], ["N", 0.5, 0.8333, 0.1218], ["N", 0.5, 0.3333, 0.1218], ["N", 0.6667, 0.6667, 0.1218], ["N", 0.8333, 1.0, 0.1218], ["N", 0.6667, 0.1667, 0.1218], ["N", 0.8333, 0.5, 0.1218], ["N", 0.0, 0.8333, 0.1218], ["N", 1.0, 0.3333, 0.1218], ["Ga", 0.1667, 0.6667, 0.1626], ["Ga", 0.3333, 1.0, 0.1626], ["Ga", 0.1667, 0.1667, 0.1626], ["Ga", 0.3333, 0.5, 0.1626], ["Ga", 0.5, 0.8333, 0.1626], ["Ga", 0.5, 0.3333, 0.1626], ["Ga", 0.6667, 0.6667, 0.1626], ["Ga", 0.8333, 1.0, 0.1626], ["Ga", 0.6667, 0.1667, 0.1626], ["Ga", 0.8333, 0.5, 0.1626], ["Ga", 0.0, 0.8333, 0.1626], ["Ga", 1.0, 0.3333, 0.1626], ["N", 0.0, 0.5, 0.176], ["N", 0.1667, 0.8333, 0.176], ["N", 0.0, 0.0, 0.176], ["N", 0.1667, 0.3333, 0.176], ["N", 0.3333, 0.6667, 0.176], ["N", 0.3333, 0.1667, 0.176], ["N", 0.5, 0.5, 0.176], ["N", 0.6667, 0.8333, 0.176], ["N", 0.5, 0.0, 0.176], ["N", 0.6667, 0.3333, 0.176], ["N", 0.8333, 0.6667, 0.176], ["N", 0.8333, 0.1667, 0.176], ["Ga", 0.0, 0.5, 0.2168], ["Ga", 0.1667, 0.8333, 0.2168], ["Ga", 0.0, 0.0, 0.2168], ["Ga", 0.1667, 0.3333, 0.2168], ["Ga", 0.3333, 0.6667, 0.2168], ["Ga", 0.3333, 0.1667, 0.2168], ["Ga", 0.5, 0.5, 0.2168], ["Ga", 0.6667, 0.8333, 0.2168], ["Ga", 0.5, 0.0, 0.2168], ["Ga", 0.6667, 0.3333, 0.2168], ["Ga", 0.8333, 0.6667, 0.2168], ["Ga", 0.8333, 0.1667, 0.2168], ["N", 0.1667, 0.6667, 0.2302], ["N", 0.3333, 1.0, 0.2302], ["N", 0.1667, 0.1667, 0.2302], ["N", 0.3333, 0.5, 0.2302], ["N", 0.5, 0.8333, 0.2302], ["N", 0.5, 0.3333, 0.2302], ["N", 0.6667, 0.6667, 0.2302], ["N", 0.8333, 1.0, 0.2302], ["N", 0.6667, 0.1667, 0.2302], ["N", 0.8333, 0.5, 0.2302], ["N", 0.0, 0.8333, 0.2302], ["N", 1.0, 0.3333, 0.2302], ["H", 0.3333, 1.0, 0.2515], ["H", 0.1667, 0.1667, 0.2515], ["H", 0.3333, 0.5, 0.2515], ["H", 0.5, 0.8333, 0.2515], ["H", 0.6667, 0.6667, 0.2515], ["H", 0.6667, 0.1667, 0.2515], ["H", 0.8333, 0.5, 0.2515], ["H", 0.0, 0.8333, 0.2515], ["H", 1.0, 0.3333, 0.2515], ["O", 0.1304, 0.5146, 0.8682], ["Al", 0.9852, 0.6452, 0.6914], ["Si", 0.3067, 0.8313, 0.8352], ["Si", 0.2587, 0.1086, 0.6441], ["O", 0.4037, 0.5077, 0.8593], ["N", 0.086, 0.5887, 0.7623], ["Si", 0.1651, 0.6747, 0.9471], ["Si", 0.0698, 0.5871, 0.7973], ["Al", 0.8341, 0.3274, 0.6857], ["O", 0.8906, 0.6311, 0.7232], ["N", 0.2466, 0.3381, 0.8147], ["O", 0.6553, 0.9079, 0.9255], ["N", 0.6907, 0.3366, 0.6237], ["O", 0.4917, 0.6218, 0.6769], ["Al", 0.3907, 0.1267, 0.8475], ["Si", 0.0903, 0.3231, 0.8035], ["Al", 0.6791, 0.1944, 0.7406], ["O", 0.866, 0.2875, 0.8684], ["N", 0.5189, 0.0242, 0.9632], ["Al", 0.4888, 0.5906, 0.8887], ["Si", 0.6704, 0.4506, 0.9002], ["O", 0.1016, 0.3114, 0.7678], ["Si", 0.7728, 0.7366, 0.6333], ["N", 0.3062, 0.0307, 0.7183], ["N", 0.6835, 0.1708, 0.6699], ["O", 0.0183, 0.3689, 0.913], ["N", 0.2257, 0.1998, 0.9187], ["N", 0.8163, 0.1715, 0.9591], ["Si", 0.3309, 0.9499, 0.7459], ["Si", 0.2803, 0.351, 0.8503], ["N", 0.8363, 0.5149, 0.9123], ["Si", 0.5272, 0.3903, 0.7426], ["Si", 0.5959, 0.0036, 0.6853], ["Al", 0.8396, 0.5757, 0.8451], ["N", 0.9817, 0.7035, 0.8668], ["Si", 0.0551, 0.8797, 0.9457], ["Al", 0.9382, 0.5057, 0.7371], ["N", 0.6645, 0.039, 0.7184], ["N", 0.1092, 0.2874, 0.9611], ["N", 0.717, 0.7974, 0.7202], ["N", 0.0108, 0.525, 0.9611], ["O", 0.2421, 0.9339, 0.8464], ["O", 0.0775, 0.5678, 0.7101], ["O", 0.4372, 0.9591, 0.8178], ["Al", 0.0651, 0.2071, 0.6845], ["N", 0.0191, 0.4262, 0.8096], ["N", 0.3724, 0.3301, 0.7623], ["Si", 0.3954, 0.2796, 0.9357], ["O", 0.9879, 0.3148, 0.6684], ["O", 0.541, 0.0418, 0.6219], ["O", 0.4605, 0.4029, 0.711], ["Si", 0.3977, 0.0301, 0.7922], ["Si", 0.0661, 0.876, 0.8551], ["Al", 0.7874, 0.6979, 0.7411], ["Al", 0.4256, 0.2061, 0.704], ["N", 0.827, 0.6284, 0.6208], ["N", 0.2442, 0.9239, 0.7767], ["Si", 0.7742, 0.0694, 0.9272], ["O", 0.8415, 0.337, 0.722], ["O", 0.385, 0.0135, 0.9123], ["Al", 0.2437, 0.3729, 0.7448], ["N", 0.0648, 0.9892, 0.876], ["Si", 0.9849, 0.6648, 0.9013], ["N", 0.6813, 0.1569, 0.9167], ["Al", 0.3571, 0.9944, 0.9483], ["N", 0.6083, 0.7027, 0.6196], ["O", 0.4102, 0.6715, 0.9059], ["O", 0.1287, 0.8058, 0.6824], ["O", 0.3141, 0.229, 0.6203], ["O", 0.1095, 0.0972, 0.6581], ["O", 0.589, 0.7106, 0.9593], ["Si", 0.2078, 0.6296, 0.7345], ["N", 0.6906, 0.3326, 0.9638], ["O", 0.6492, 0.5391, 0.7532], ["N", 0.9016, 0.7871, 0.7722], ["O", 0.205, 0.3213, 0.7052], ["O", 0.8628, 0.0345, 0.75], ["N", 0.5687, 0.2711, 0.7304], ["Al", 0.0823, 0.9218, 0.7829], ["N", 0.3223, 0.2293, 0.8616], ["N", 0.1282, 0.098, 0.7833], ["N", 0.62, 0.5749, 0.9084], ["O", 0.7134, 0.4255, 0.8652], ["Al", 0.3739, 0.4974, 0.7022], ["O", 0.8972, 0.9083, 0.6247], ["O", 0.0129, 0.8545, 0.8206], ["O", 0.7367, 0.2809, 0.8235], ["Si", 0.2804, 0.8894, 0.6981], ["O", 0.4899, 0.0472, 0.764], ["Si", 0.1726, 0.1561, 0.8827], ["N", 0.1419, 0.683, 0.9123], ["Al", 0.4908, 0.7747, 0.9382], ["O", 0.3706, 0.7512, 0.6275], ["Si", 0.8513, 0.2766, 0.8017], ["Si", 0.8727, 0.7189, 0.8037], ["Al", 0.9937, 0.3473, 0.9481], ["Al", 0.8298, 0.4935, 0.95], ["O", 0.7775, 0.2641, 0.7722], ["Al", 0.977, 0.1144, 0.7753], ["Si", 0.5337, 0.141, 0.9011], ["O", 0.3532, 0.7817, 0.8616], ["Si", 0.2857, 0.2356, 0.7909], ["Si", 0.9881, 0.3365, 0.6346], ["N", 0.1723, 0.8391, 0.9597], ["N", 0.8646, 0.4939, 0.6701], ["Si", 0.7202, 0.2695, 0.857], ["O", 0.1254, 0.3435, 0.623], ["N", 0.6284, 0.8809, 0.6693], ["O", 0.7673, 0.6157, 0.961], ["N", 0.7938, 0.7584, 0.6681], ["Al", 0.2541, 0.6583, 0.887], ["O", 0.9712, 0.7869, 0.9203], ["O", 0.3904, 0.1656, 0.8079], ["Si", 0.6634, 0.1784, 0.9524], ["O", 0.353, 0.1517, 0.96], ["Si", 0.6638, 0.764, 0.6869], ["O", 0.8348, 0.1985, 0.6226], ["O", 0.2018, 0.7082, 0.8147], ["N", 0.0325, 0.002, 0.9594], ["N", 0.4178, 0.9315, 0.6764], ["N", 0.5533, 0.1491, 0.8656], ["O", 0.7509, 0.6457, 0.8265], ["Si", 0.0326, 0.3582, 0.88], ["Si", 0.6742, 0.1854, 0.6358], ["N", 0.9251, 0.1729, 0.8063], ["O", 0.9324, 0.0981, 0.9196], ["Si", 0.8265, 0.4901, 0.6366], ["Si", 0.6136, 0.5861, 0.9453], ["N", 0.2383, 0.9538, 0.6279], ["N", 0.127, 0.2793, 0.8702], ["N", 0.9119, 0.047, 0.6937], ["N", 0.2966, 0.8045, 0.7278], ["Si", 0.0777, 0.1541, 0.9397], ["Al", 0.9298, 0.9515, 0.6642], ["Si", 0.7873, 0.9822, 0.7207], ["N", 0.3219, 0.7009, 0.9582], ["Al", 0.3718, 0.913, 0.6402], ["O", 0.9268, 0.5968, 0.8087], ["O", 0.9744, 0.4735, 0.6229], ["N", 0.4696, 0.4344, 0.9556], ["Al", 0.5048, 0.738, 0.6465], ["N", 0.5285, 0.2941, 0.9118], ["N", 0.3057, 0.5516, 0.732], ["O", 0.3714, 0.172, 0.669]]}, "structure_after_r2scan": {"lattice_angstrom": [[9.567, 5.524, 0.0], [-9.567, 5.524, 0.0], [0.0, 0.0, 47.912]], "sites_fractional": [["Ga", 0.0043, 0.5037, 0.5833], ["Ga", 0.1766, 0.8628, 0.5913], ["Ga", 0.9857, 0.9892, 0.588], ["Ga", 0.1686, 0.3331, 0.5862], ["Ga", 0.3361, 0.6803, 0.5885], ["Ga", 0.3351, 0.1786, 0.5857], ["Ga", 0.5172, 0.5263, 0.5875], ["Ga", 0.6615, 0.8221, 0.5859], ["Ga", 0.5069, 0.0094, 0.5825], ["Ga", 0.6687, 0.3394, 0.585], ["Ga", 0.8412, 0.6618, 0.5824], ["Ga", 0.835, 0.1715, 0.5823], ["N", 0.1703, 0.681, 0.5755], ["N", 0.3416, 0.0137, 0.5718], ["N", 0.1555, 0.1609, 0.5729], ["N", 0.3379, 0.5096, 0.5756], ["N", 0.5024, 0.8374, 0.5724], ["N", 0.5044, 0.3487, 0.5734], ["N", 0.6801, 0.6723, 0.5688], ["N", 0.8264, 0.9979, 0.5734], ["N", 0.6708, 0.1738, 0.5704], ["N", 0.8381, 0.4968, 0.5697], ["N", 0.0062, 0.8381, 0.573], ["N", 0.0046, 0.3371, 0.5708], ["Ga", 0.1683, 0.6705, 0.5329], ["Ga", 0.3332, 0.0013, 0.5315], ["Ga", 0.1641, 0.1652, 0.5321], ["Ga", 0.3345, 0.5016, 0.5328], ["Ga", 0.5005, 0.8334, 0.5315], ["Ga", 0.5007, 0.336, 0.5322], ["Ga", 0.6678, 0.6667, 0.5299], ["Ga", 0.8327, 0.9986, 0.5318], ["Ga", 0.667, 0.168, 0.5303], ["Ga", 0.8335, 0.4992, 0.5301], ["Ga", 0.0022, 0.8349, 0.5321], ["Ga", 0.001, 0.3342, 0.5307], ["N", 0.0, 0.5, 0.518], ["N", 0.1667, 0.8333, 0.518], ["N", 0.0, 0.0, 0.518], ["N", 0.1667, 0.3333, 0.518], ["N", 0.3333, 0.6667, 0.518], ["N", 0.3333, 0.1667, 0.518], ["N", 0.5, 0.5, 0.518], ["N", 0.6667, 0.8333, 0.518], ["N", 0.5, 0.0, 0.518], ["N", 0.6667, 0.3333, 0.518], ["N", 0.8333, 0.6667, 0.518], ["N", 0.8333, 0.1667, 0.518], ["Ga", 0.0, 0.5, 0.4772], ["Ga", 0.1667, 0.8333, 0.4772], ["Ga", 0.0, 0.0, 0.4772], ["Ga", 0.1667, 0.3333, 0.4772], ["Ga", 0.3333, 0.6667, 0.4772], ["Ga", 0.3333, 0.1667, 0.4772], ["Ga", 0.5, 0.5, 0.4772], ["Ga", 0.6667, 0.8333, 0.4772], ["Ga", 0.5, 0.0, 0.4772], ["Ga", 0.6667, 0.3333, 0.4772], ["Ga", 0.8333, 0.6667, 0.4772], ["Ga", 0.8333, 0.1667, 0.4772], ["N", 0.1667, 0.6667, 0.4638], ["N", 0.3333, 1.0, 0.4638], ["N", 0.1667, 0.1667, 0.4638], ["N", 0.3333, 0.5, 0.4638], ["N", 0.5, 0.8333, 0.4638], ["N", 0.5, 0.3333, 0.4638], ["N", 0.6667, 0.6667, 0.4638], ["N", 0.8333, 1.0, 0.4638], ["N", 0.6667, 0.1667, 0.4638], ["N", 0.8333, 0.5, 0.4638], ["N", 0.0, 0.8333, 0.4638], ["N", 1.0, 0.3333, 0.4638], ["Ga", 0.1667, 0.6667, 0.423], ["Ga", 0.3333, 1.0, 0.423], ["Ga", 0.1667, 0.1667, 0.423], ["Ga", 0.3333, 0.5, 0.423], ["Ga", 0.5, 0.8333, 0.423], ["Ga", 0.5, 0.3333, 0.423], ["Ga", 0.6667, 0.6667, 0.423], ["Ga", 0.8333, 1.0, 0.423], ["Ga", 0.6667, 0.1667, 0.423], ["Ga", 0.8333, 0.5, 0.423], ["Ga", 0.0, 0.8333, 0.423], ["Ga", 1.0, 0.3333, 0.423], ["N", 0.0, 0.5, 0.4096], ["N", 0.1667, 0.8333, 0.4096], ["N", 0.0, 0.0, 0.4096], ["N", 0.1667, 0.3333, 0.4096], ["N", 0.3333, 0.6667, 0.4096], ["N", 0.3333, 0.1667, 0.4096], ["N", 0.5, 0.5, 0.4096], ["N", 0.6667, 0.8333, 0.4096], ["N", 0.5, 0.0, 0.4096], ["N", 0.6667, 0.3333, 0.4096], ["N", 0.8333, 0.6667, 0.4096], ["N", 0.8333, 0.1667, 0.4096], ["Ga", 0.0, 0.5, 0.3688], ["Ga", 0.1667, 0.8333, 0.3688], ["Ga", 0.0, 0.0, 0.3688], ["Ga", 0.1667, 0.3333, 0.3688], ["Ga", 0.3333, 0.6667, 0.3688], ["Ga", 0.3333, 0.1667, 0.3688], ["Ga", 0.5, 0.5, 0.3688], ["Ga", 0.6667, 0.8333, 0.3688], ["Ga", 0.5, 0.0, 0.3688], ["Ga", 0.6667, 0.3333, 0.3688], ["Ga", 0.8333, 0.6667, 0.3688], ["Ga", 0.8333, 0.1667, 0.3688], ["N", 0.1667, 0.6667, 0.3554], ["N", 0.3333, 1.0, 0.3554], ["N", 0.1667, 0.1667, 0.3554], ["N", 0.3333, 0.5, 0.3554], ["N", 0.5, 0.8333, 0.3554], ["N", 0.5, 0.3333, 0.3554], ["N", 0.6667, 0.6667, 0.3554], ["N", 0.8333, 1.0, 0.3554], ["N", 0.6667, 0.1667, 0.3554], ["N", 0.8333, 0.5, 0.3554], ["N", 0.0, 0.8333, 0.3554], ["N", 1.0, 0.3333, 0.3554], ["H", 0.3333, 1.0, 0.3341], ["H", 0.1667, 0.1667, 0.3341], ["H", 0.3333, 0.5, 0.3341], ["H", 0.5, 0.8333, 0.3341], ["H", 0.6667, 0.6667, 0.3341], ["H", 0.6667, 0.1667, 0.3341], ["H", 0.8333, 0.5, 0.3341], ["H", 0.0, 0.8333, 0.3341], ["H", 1.0, 0.3333, 0.3341], ["Ga", 0.0009, 0.5011, 0.0017], ["Ga", 0.1656, 0.8309, 0.0016], ["Ga", 0.0025, 0.9987, 0.9989], ["Ga", 0.1587, 0.3243, 0.9983], ["Ga", 0.3306, 0.666, 0.9971], ["Ga", 0.335, 0.1624, 0.0006], ["Ga", 0.4819, 0.4779, 0.9967], ["Ga", 0.6569, 0.8156, 0.9999], ["Ga", 0.5041, 0.9989, 0.0018], ["Ga", 0.6667, 0.3288, 0.002], ["Ga", 0.8201, 0.6571, 0.0018], ["Ga", 0.8308, 0.1607, 0.9993], ["N", 0.1681, 0.667, 0.0142], ["N", 0.3314, 0.9959, 0.0141], ["N", 0.1679, 0.1626, 0.0134], ["N", 0.3268, 0.4954, 0.0113], ["N", 0.4991, 0.8269, 0.013], ["N", 0.4974, 0.327, 0.014], ["N", 0.6525, 0.6509, 0.0133], ["N", 0.8288, 0.9888, 0.0111], ["N", 0.6695, 0.1634, 0.0156], ["N", 0.8334, 0.5004, 0.0146], ["N", 0.993, 0.8262, 0.0123], ["N", 0.9953, 0.3297, 0.0137], ["Ga", 0.1676, 0.6667, 0.0544], ["Ga", 0.3335, 0.0003, 0.0546], ["Ga", 0.1674, 0.167, 0.0539], ["Ga", 0.3325, 0.4996, 0.0527], ["Ga", 0.4995, 0.8319, 0.0539], ["Ga", 0.4996, 0.3332, 0.0543], ["Ga", 0.6639, 0.6641, 0.0542], ["Ga", 0.8325, 0.9988, 0.0533], ["Ga", 0.6677, 0.1666, 0.055], ["Ga", 0.8337, 0.5, 0.0548], ["Ga", 0.999, 0.8326, 0.054], ["Ga", 0.9994, 0.3326, 0.054], ["N", 0.0, 0.5, 0.0676], ["N", 0.1667, 0.8333, 0.0676], ["N", 0.0, 0.0, 0.0676], ["N", 0.1667, 0.3333, 0.0676], ["N", 0.3333, 0.6667, 0.0676], ["N", 0.3333, 0.1667, 0.0676], ["N", 0.5, 0.5, 0.0676], ["N", 0.6667, 0.8333, 0.0676], ["N", 0.5, 0.0, 0.0676], ["N", 0.6667, 0.3333, 0.0676], ["N", 0.8333, 0.6667, 0.0676], ["N", 0.8333, 0.1667, 0.0676], ["Ga", 0.0, 0.5, 0.1084], ["Ga", 0.1667, 0.8333, 0.1084], ["Ga", 0.0, 0.0, 0.1084], ["Ga", 0.1667, 0.3333, 0.1084], ["Ga", 0.3333, 0.6667, 0.1084], ["Ga", 0.3333, 0.1667, 0.1084], ["Ga", 0.5, 0.5, 0.1084], ["Ga", 0.6667, 0.8333, 0.1084], ["Ga", 0.5, 0.0, 0.1084], ["Ga", 0.6667, 0.3333, 0.1084], ["Ga", 0.8333, 0.6667, 0.1084], ["Ga", 0.8333, 0.1667, 0.1084], ["N", 0.1667, 0.6667, 0.1218], ["N", 0.3333, 1.0, 0.1218], ["N", 0.1667, 0.1667, 0.1218], ["N", 0.3333, 0.5, 0.1218], ["N", 0.5, 0.8333, 0.1218], ["N", 0.5, 0.3333, 0.1218], ["N", 0.6667, 0.6667, 0.1218], ["N", 0.8333, 1.0, 0.1218], ["N", 0.6667, 0.1667, 0.1218], ["N", 0.8333, 0.5, 0.1218], ["N", 0.0, 0.8333, 0.1218], ["N", 1.0, 0.3333, 0.1218], ["Ga", 0.1667, 0.6667, 0.1626], ["Ga", 0.3333, 1.0, 0.1626], ["Ga", 0.1667, 0.1667, 0.1626], ["Ga", 0.3333, 0.5, 0.1626], ["Ga", 0.5, 0.8333, 0.1626], ["Ga", 0.5, 0.3333, 0.1626], ["Ga", 0.6667, 0.6667, 0.1626], ["Ga", 0.8333, 1.0, 0.1626], ["Ga", 0.6667, 0.1667, 0.1626], ["Ga", 0.8333, 0.5, 0.1626], ["Ga", 0.0, 0.8333, 0.1626], ["Ga", 1.0, 0.3333, 0.1626], ["N", 0.0, 0.5, 0.176], ["N", 0.1667, 0.8333, 0.176], ["N", 0.0, 0.0, 0.176], ["N", 0.1667, 0.3333, 0.176], ["N", 0.3333, 0.6667, 0.176], ["N", 0.3333, 0.1667, 0.176], ["N", 0.5, 0.5, 0.176], ["N", 0.6667, 0.8333, 0.176], ["N", 0.5, 0.0, 0.176], ["N", 0.6667, 0.3333, 0.176], ["N", 0.8333, 0.6667, 0.176], ["N", 0.8333, 0.1667, 0.176], ["Ga", 0.0, 0.5, 0.2168], ["Ga", 0.1667, 0.8333, 0.2168], ["Ga", 0.0, 0.0, 0.2168], ["Ga", 0.1667, 0.3333, 0.2168], ["Ga", 0.3333, 0.6667, 0.2168], ["Ga", 0.3333, 0.1667, 0.2168], ["Ga", 0.5, 0.5, 0.2168], ["Ga", 0.6667, 0.8333, 0.2168], ["Ga", 0.5, 0.0, 0.2168], ["Ga", 0.6667, 0.3333, 0.2168], ["Ga", 0.8333, 0.6667, 0.2168], ["Ga", 0.8333, 0.1667, 0.2168], ["N", 0.1667, 0.6667, 0.2302], ["N", 0.3333, 1.0, 0.2302], ["N", 0.1667, 0.1667, 0.2302], ["N", 0.3333, 0.5, 0.2302], ["N", 0.5, 0.8333, 0.2302], ["N", 0.5, 0.3333, 0.2302], ["N", 0.6667, 0.6667, 0.2302], ["N", 0.8333, 1.0, 0.2302], ["N", 0.6667, 0.1667, 0.2302], ["N", 0.8333, 0.5, 0.2302], ["N", 0.0, 0.8333, 0.2302], ["N", 1.0, 0.3333, 0.2302], ["H", 0.3333, 1.0, 0.2515], ["H", 0.1667, 0.1667, 0.2515], ["H", 0.3333, 0.5, 0.2515], ["H", 0.5, 0.8333, 0.2515], ["H", 0.6667, 0.6667, 0.2515], ["H", 0.6667, 0.1667, 0.2515], ["H", 0.8333, 0.5, 0.2515], ["H", 0.0, 0.8333, 0.2515], ["H", 1.0, 0.3333, 0.2515], ["O", 0.1298, 0.5148, 0.8685], ["Al", 0.9829, 0.6381, 0.6926], ["Si", 0.306, 0.8317, 0.8354], ["Si", 0.2566, 0.1034, 0.6448], ["O", 0.4019, 0.5056, 0.8598], ["N", 0.0842, 0.5849, 0.7628], ["Si", 0.1674, 0.6757, 0.9469], ["Si", 0.0693, 0.586, 0.7977], ["Al", 0.8293, 0.3206, 0.6863], ["O", 0.8865, 0.6227, 0.7241], ["N", 0.2442, 0.3367, 0.8149], ["O", 0.6565, 0.9082, 0.9261], ["N", 0.6888, 0.3321, 0.624], ["O", 0.4878, 0.6147, 0.6768], ["Al", 0.3902, 0.1261, 0.847], ["Si", 0.0876, 0.3217, 0.8038], ["Al", 0.6748, 0.1901, 0.741], ["O", 0.8652, 0.2882, 0.8686], ["N", 0.5205, 0.0266, 0.9637], ["Al", 0.4875, 0.5881, 0.8889], ["Si", 0.6717, 0.4511, 0.9003], ["O", 0.0983, 0.3085, 0.7681], ["Si", 0.77, 0.7319, 0.6338], ["N", 0.3032, 0.0269, 0.7183], ["N", 0.6792, 0.1642, 0.6702], ["O", 0.0164, 0.3673, 0.9129], ["N", 0.2273, 0.1998, 0.9191], ["N", 0.8169, 0.1714, 0.9594], ["Si", 0.3265, 0.9463, 0.7461], ["Si", 0.279, 0.3491, 0.8502], ["N", 0.8369, 0.5141, 0.9125], ["Si", 0.524, 0.3858, 0.7428], ["Si", 0.5916, 0.9965, 0.6858], ["Al", 0.8399, 0.5744, 0.845], ["N", 0.9808, 0.7026, 0.867], ["Si", 0.0572, 0.8815, 0.945], ["Al", 0.9351, 0.4972, 0.7381], ["N", 0.6605, 0.0326, 0.7188], ["N", 0.1091, 0.2874, 0.9613], ["N", 0.7133, 0.7915, 0.7206], ["N", 0.0131, 0.526, 0.9613], ["O", 0.2406, 0.9332, 0.8469], ["O", 0.0746, 0.5609, 0.7108], ["O", 0.4358, 0.9611, 0.8181], ["Al", 0.0607, 0.2007, 0.6852], ["N", 0.0175, 0.4255, 0.8103], ["N", 0.3684, 0.3258, 0.7622], ["Si", 0.3962, 0.2807, 0.9355], ["O", 0.9838, 0.3086, 0.6686], ["O", 0.5383, 0.0371, 0.6219], ["O", 0.4563, 0.3976, 0.7112], ["Si", 0.3944, 0.0291, 0.7921], ["Si", 0.065, 0.8759, 0.8554], ["Al", 0.7844, 0.692, 0.7418], ["Al", 0.4232, 0.2032, 0.7044], ["N", 0.8247, 0.624, 0.6211], ["N", 0.2407, 0.921, 0.777], ["Si", 0.7749, 0.0698, 0.9273], ["O", 0.8394, 0.3295, 0.7223], ["O", 0.3865, 0.0139, 0.9125], ["Al", 0.2403, 0.3697, 0.7451], ["N", 0.0653, 0.987, 0.8774], ["Si", 0.9852, 0.6637, 0.9012], ["N", 0.6813, 0.156, 0.9169], ["Al", 0.3595, 0.9964, 0.9483], ["N", 0.6043, 0.696, 0.6195], ["O", 0.4104, 0.6706, 0.9062], ["O", 0.124, 0.7992, 0.6829], ["O", 0.3102, 0.2232, 0.6207], ["O", 0.1072, 0.0903, 0.6587], ["O", 0.5908, 0.7112, 0.9597], ["Si", 0.2059, 0.6254, 0.7351], ["N", 0.6944, 0.3341, 0.9639], ["O", 0.6447, 0.5347, 0.7538], ["N", 0.8982, 0.7849, 0.7727], ["O", 0.2009, 0.3184, 0.7051], ["O", 0.8599, 0.0304, 0.7504], ["N", 0.5677, 0.269, 0.7302], ["Al", 0.0789, 0.9201, 0.7829], ["N", 0.3207, 0.2271, 0.8615], ["N", 0.1249, 0.0959, 0.7838], ["N", 0.6209, 0.5753, 0.9087], ["O", 0.7135, 0.4261, 0.8656], ["Al", 0.3704, 0.4924, 0.7027], ["O", 0.8944, 0.9031, 0.6248], ["O", 0.0098, 0.855, 0.8213], ["O", 0.7367, 0.2844, 0.8237], ["Si", 0.2759, 0.8841, 0.6986], ["O", 0.4863, 0.0458, 0.764], ["Si", 0.1727, 0.155, 0.8827], ["N", 0.1434, 0.6838, 0.9123], ["Al", 0.4919, 0.7731, 0.9379], ["O", 0.3687, 0.7462, 0.6272], ["Si", 0.85, 0.2762, 0.8019], ["Si", 0.8712, 0.7185, 0.8042], ["Al", 0.9946, 0.3476, 0.9477], ["Al", 0.832, 0.4948, 0.9499], ["O", 0.7758, 0.2658, 0.7724], ["Al", 0.9734, 0.1117, 0.7758], ["Si", 0.5341, 0.1416, 0.9009], ["O", 0.3544, 0.7834, 0.8619], ["Si", 0.2819, 0.2338, 0.7909], ["Si", 0.984, 0.3308, 0.6351], ["N", 0.1742, 0.8408, 0.9597], ["N", 0.8615, 0.4881, 0.6707], ["Si", 0.7197, 0.2698, 0.8569], ["O", 0.119, 0.3354, 0.6227], ["N", 0.6238, 0.8741, 0.6697], ["O", 0.7679, 0.6151, 0.9616], ["N", 0.7897, 0.7535, 0.6683], ["Al", 0.255, 0.6582, 0.8867], ["O", 0.9689, 0.7827, 0.9209], ["O", 0.3885, 0.1648, 0.8078], ["Si", 0.6647, 0.1792, 0.9525], ["O", 0.3557, 0.1536, 0.9603], ["Si", 0.6593, 0.7577, 0.6874], ["O", 0.8311, 0.1939, 0.6226], ["O", 0.2017, 0.7076, 0.8151], ["N", 0.0342, 0.0023, 0.9595], ["N", 0.4132, 0.9238, 0.6768], ["N", 0.5532, 0.149, 0.8656], ["O", 0.7493, 0.6438, 0.827], ["Si", 0.0321, 0.3574, 0.8797], ["Si", 0.67, 0.1801, 0.6363], ["N", 0.9219, 0.1716, 0.8066], ["O", 0.9331, 0.0984, 0.92], ["Si", 0.8237, 0.4859, 0.6374], ["Si", 0.6155, 0.5866, 0.9454], ["N", 0.236, 0.9488, 0.628], ["N", 0.1264, 0.2781, 0.8706], ["N", 0.9092, 0.04, 0.6943], ["N", 0.2923, 0.8002, 0.7283], ["Si", 0.0793, 0.1547, 0.9396], ["Al", 0.9288, 0.9447, 0.6653], ["Si", 0.784, 0.9769, 0.7212], ["N", 0.3243, 0.7024, 0.9584], ["Al", 0.3684, 0.9072, 0.6407], ["O", 0.9271, 0.5973, 0.8093], ["O", 0.9716, 0.4684, 0.6231], ["N", 0.4722, 0.4351, 0.9562], ["Al", 0.5006, 0.7316, 0.6471], ["N", 0.5304, 0.2947, 0.9123], ["N", 0.3053, 0.5489, 0.7324], ["O", 0.3719, 0.1682, 0.669]]}, "definitions": "The barrier for holes is the channel's valence edge less the insulator's, and that for electrons is the insulator's conduction edge less the channel's. By our own rule, the glass's valence edge passes over one filled level for every 20 anions, which in oxides usually puts it 0.2 to 0.7 eV under the highest, and with nitrogen can put it further. Its conduction edge passes over up to as many empty levels that are spread over fewer than ten atoms.", "run_times": ["r²SCAN and HSE06 on the channel's crystal (4 atoms): 11 s on 16 vCPUs (Intel Xeon).", "melt, quench and vibrations of the glass with PET-MAD, 6 runs (122 atoms): 2,355 to 3,455 s each on 4 vCPUs (AMD EPYC).", "r²SCAN relaxation of the glass in the DFT code, 6 runs (122 atoms): 114 to 512 s each on 16 vCPUs (AMD EPYC, Intel Xeon).", "levels of the glass in the DFT code, once with HSE06 and twice with dielectric-dependent PBE0, 6 runs (122 atoms): 150 to 488 s each on 16 vCPUs (AMD EPYC, Intel Xeon).", "melt and quench of the insulator on the channel with PET-MAD, 10 runs (312 atoms): 882 to 1,394 s each on 16 vCPUs (AMD EPYC, Intel Xeon).", "r²SCAN relaxation of the stack in the DFT code, 10 runs (402 atoms): 335 to 996 s each on 16 vCPUs (AMD EPYC, Intel Xeon)."]}